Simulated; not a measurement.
{"material": "amorphous Fe₄₂B₃₃Co₂₅", "nominal_atomic_percent": {"B": 33.0, "Co": 25.0, "Fe": 42.0}, "how_its_cells_were_made": "The learned potential PET-OMat-S 1.0 cooled 4 melts of about 100 atoms (starting temperature 2600 to 2800 K) at 71 to 77 K/ps, with its pressure corrected to DFT's, to 45% of their starting temperature, and then to 300 K in a few ps. VASP, in r²SCAN at one k-point, with collinear spin from a ferromagnetic start, then relaxed each glass's atoms and volume at 0 K. So fast a quench leaves more disorder than a real glass has, and the composition may really crystallise or unmix.", "cell": "Number 4 of 4. One cell's values scatter about the glass's.", "atoms_in_the_cell": {"B": 33, "Co": 25, "Fe": 42}, "structure": {"method": "A learned potential's quench, relaxed in r²SCAN by VASP.", "cubic_cell_side_angstrom": 9.795, "positions_angstrom": {"B": [[0.56, 0.23, 4.63], [8.25, 5.52, 8.73], [0.39, 6.49, 6.37], [3.84, 8.98, 1.94], [1.68, 9.54, 3.31], [2.86, 3.89, 7.07], [0.27, 6.7, 3.19], [2.7, 0.45, 8.33], [7.2, 8.62, 4.77], [3.62, 7.38, 0.98], [2.4, 1.16, 0.14], [6.78, 4.92, 2.63], [7.49, 8.32, 3.13], [6.51, 1.77, 5.42], [1.71, 5.69, 3.12], [8.83, 0.26, 7.64], [3.73, 0.08, 5.8], [6.25, 0.91, 9.64], [1.6, 3.94, 0.83], [8.59, 2.58, 3.66], [5.68, 7.67, 8.26], [2.08, 6.91, 0.19], [5.18, 4.02, 1.81], [1.22, 9.78, 1.45], [6.42, 4.3, 6.88], [9.67, 3.72, 1.52], [6.5, 7.77, 1.8], [7.67, 1.1, 6.63], [8.98, 6.28, 0.27], [4.58, 4.75, 0.07], [8.64, 9.23, 9.23], [1.87, 2.54, 6.34], [9.36, 0.46, 1.06]], "Co": [[1.17, 7.96, 4.96], [8.43, 5.54, 6.77], [1.94, 8.07, 7.91], [6.56, 3.07, 3.46], [0.84, 2.09, 0.84], [2.75, 4.0, 5.05], [6.93, 9.42, 8.18], [2.0, 7.69, 2.32], [0.31, 1.31, 2.97], [8.21, 2.27, 1.7], [0.61, 5.33, 4.76], [4.31, 1.32, 9.35], [8.78, 9.49, 5.68], [6.21, 5.58, 8.46], [7.78, 3.63, 8.15], [5.66, 7.28, 4.7], [2.73, 8.98, 0.21], [4.43, 9.31, 7.86], [5.26, 3.37, 5.52], [2.94, 0.97, 2.1], [0.8, 4.25, 6.92], [8.73, 4.48, 3.2], [5.7, 9.24, 3.03], [3.98, 6.75, 8.9], [2.05, 2.46, 8.38]], "Fe": [[8.61, 7.06, 4.73], [1.53, 0.35, 6.52], [3.06, 6.42, 4.42], [3.25, 5.36, 1.69], [4.74, 5.53, 6.31], [5.56, 1.53, 1.82], [4.6, 7.22, 2.66], [8.2, 1.56, 9.27], [2.4, 6.0, 6.71], [3.79, 1.83, 6.72], [9.52, 8.78, 2.95], [7.4, 7.42, 9.56], [7.47, 9.53, 1.19], [0.41, 2.69, 4.92], [7.88, 4.62, 0.81], [7.55, 0.78, 3.78], [2.45, 4.91, 9.0], [3.43, 3.07, 0.77], [4.53, 3.68, 8.14], [0.69, 0.3, 8.92], [3.9, 3.02, 3.19], [0.04, 3.91, 9.19], [6.94, 5.25, 4.88], [0.68, 5.66, 1.37], [0.53, 6.2, 8.52], [6.96, 7.41, 6.64], [0.22, 8.07, 0.49], [8.23, 6.73, 2.13], [9.61, 2.1, 7.23], [2.43, 1.4, 4.53], [4.84, 1.23, 4.33], [5.29, 8.69, 0.38], [3.97, 7.82, 6.26], [1.48, 3.59, 2.9], [6.09, 1.99, 7.6], [5.81, 5.94, 1.12], [9.31, 8.04, 7.49], [7.95, 3.19, 5.69], [6.11, 3.15, 0.1], [5.89, 9.64, 5.9], [3.49, 8.88, 4.07], [4.93, 5.1, 3.62]]}}, "density": {"method": "The volume that VASP's r²SCAN gave after the learned potential's quench.", "known_error": "Against 31 measured amorphous metals it was 3% high on average, and its root-mean-square error in a change was 9%.", "g_per_cm3": 7.38}}